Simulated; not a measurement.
{"formula": "Rb2ReH9", "space_group": "P-62m", "property": "relaxed structure and formation energy", "method": {"name": "r²SCAN", "program": "dft", "known_error": "On compounds other than oxides and halides in our tests, it missed measured formation enthalpies by 0.06 eV per atom and volumes by 1.6% on average. Its competing phases and elements may have used any of our builds. Put on one zero, their energies agreed within 0.13 meV per atom in nine of ten, but about one magnetic run in fifty ended in another state."}, "notes": ["A learned potential took the relaxation's first steps, and DFT finished it. No distortion of lower symmetry was looked for, except any that an order of spins or orbitals brings, so the crystal may be unstable against one.", "The values with spin–orbit coupling rest on a further run, with no atom moved. All the others leave it out.", "The hull is built from a list of measured and predicted phases of these elements, in the same method. Most of those were relaxed by a learned potential and then loosely by DFT, which in a few left the potential's cell as it was.", "In our tests the cohesive energies of 22 transition metals missed by 0.4 eV per atom on average, and a compound carries its elements' errors in proportion.", "The formation energy leaves out zero-point energy, which matters with so much hydrogen.", "A label such as Rb1 counts that element's sites, in the structure's order.", "The formation energy is relative to bcc Rb, hcp Re and H₂ molecules.", "Our list of phases has no other structure of this formula, so none was compared.", "The gap in r²SCAN is typically 20 to 30% too narrow, by our tests.", "With spin–orbit coupling a gap in r²SCAN is usually too narrow, so it needn't be nearer the real one than the gap without."], "values": {"formation_energy_eV_per_atom": -0.322, "energy_above_hull_meV_per_atom": 0, "cohesive_energy_eV_per_atom": 2.83, "band_gap_eV": 5.55, "gap_is_direct": false, "least_direct_gap_eV": 5.73, "density_g_per_cm3": 3.72, "volume_Å3_per_atom": 13.61, "magnetic_order": "none", "formation_energy_with_spin_orbit_eV_per_atom": -0.314, "band_gap_with_spin_orbit_eV": 5.45, "least_direct_gap_with_spin_orbit_eV": 5.57, "dimensions_of_bonding": 3, "is_polar": false, "nearest_neighbours_Å": {"Re–H": 1.67, "Rb–H": 2.81}, "neighbours": {"Rb1": "14 H at 3.07 to 3.17 Å", "Rb2": "14 H at 2.81 to 3.25 Å", "Re1 and Re2": "9 H at 1.67 to 1.70 Å [ReH₉ tricapped trigonal prism]", "H1": "1 Re at 1.67 Å and 2 Rb at 3.02 Å", "H2 and H4": "1 Re at 1.70 Å and 3 Rb at 2.81 to 3.13 Å", "H3": "1 Re at 1.67 Å and 4 Rb (2 at 3.17, 1 at 3.19 and 1 at 3.25 Å)"}, "shortest_distances_of_other_pairs_Å": {"Rb–Re": 3.71}, "lowest_mixture_of_other_formulas": [{"formula": "Rb3ReH8", "space_group": "I-42m", "share_of_atoms": 0.667, "formation_energy_eV_per_atom": -0.307, "structure_is_from": "Alexandria"}, {"formula": "H2", "share_of_atoms": 0.306}, {"formula": "Re", "share_of_atoms": 0.028}], "energy_above_that_mixture_meV_per_atom": -117}, "structure": {"cell": {"a": 9.926, "c": 5.744}, "sites": [["Rb", "3f", 0.4094, 0, 0], ["Rb", "3g", 0.7378, 0, 0.5], ["Re", "1a", 0, 0, 0], ["Re", "2d", "1/3", "2/3", 0.5], ["H", "3f", 0.8313, 0, 0], ["H", "6i", 0.1216, 0, 0.2071], ["H", "6k", 0.1498, 0.519, 0.5], ["H", "12l", 0.2291, 0.6924, 0.2873]], "relaxed_in": "r²SCAN", "before_relaxation": {"source": "a guess, made by putting other elements into another crystal's structure, and relaxing or resizing it with learned potentials", "space_group": "P-62m", "cell": {"a": 9.834, "c": 5.685}, "sites": [["Rb", "3f", 0.4067, 0, 0], ["Rb", "3g", 0.7395, 0, 0.5], ["Re", "1a", 0, 0, 0], ["Re", "2d", "1/3", "2/3", 0.5], ["H", "3f", 0.8295, 0, 0], ["H", "6i", 0.1238, 0, 0.2075], ["H", "6k", 0.1485, 0.5168, 0.5], ["H", "12l", 0.227, 0.6916, 0.2855]]}}, "notes_on_the_results": {"notes": ["The relaxed crystal is itself among the listed phases, one built by analogy with a form of K₂ReH₉.", "No moments survive from a start with parallel spins.", "The band gap is indirect, from L to Γ. The least direct gap lies at Γ."]}, "run_times": {"relaxation_and_ground_state": ["The learned potential PET-MAD, first guess at the structure, which DFT may not use (36 atoms): 12 s on 4 vCPUs (Intel Xeon).", "r²SCAN single point, 2 runs (36 atoms): 26 s (16 k-points) and 47 s (36 k-points, spin-polarised) on 4 vCPUs (Intel Xeon).", "r²SCAN single point (36 atoms, 112 k-points): 8 s on 16 vCPUs (AMD EPYC).", "r²SCAN relaxation (36 atoms, 36 k-points, 6 steps): 17 s on 16 vCPUs (Intel Xeon).", "r²SCAN single point with band energies, 2 runs (36 atoms, 36 k-points): 12 s (bands at 45 k-points) and 14 s (bands at 37 k-points) on 16 vCPUs (AMD EPYC).", "r²SCAN+SOC single point with band energies, 2 runs (36 atoms, 16 k-points): 16 s (bands at 10 k-points) and 31 s (with a search for the band edges over many further k-points) on 16 vCPUs.", "Together these used 32 vCPU-minutes."]}}